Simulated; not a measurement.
{"formula": "Mn3Sn2S2", "space_group": "R-3m", "property": "relaxed structure and formation energy", "method": {"name": "r²SCAN", "program": "dft", "known_error": "On magnetic metals in our tests, it missed measured formation enthalpies by 0.08 eV per atom and volumes by 2% on average. Its competing phases and elements may have used any of our builds. Put on one zero, their energies agreed within 0.13 meV per atom in nine of ten, but about one magnetic run in fifty ended in another state."}, "notes": ["A learned potential took the relaxation's first steps, and DFT finished it. No distortion of lower symmetry was looked for, except any that an order of spins or orbitals brings, so the crystal may be unstable against one.", "The values with spin–orbit coupling rest on a further run, with no atom moved and the spins started along c. All the others leave it out.", "The hull is built from a list of measured and predicted phases of these elements, in the same method. Most of those were relaxed by a learned potential and then loosely by DFT, which in a few left the potential's cell as it was.", "In our tests the cohesive energies of 22 transition metals missed by 0.4 eV per atom on average, and a compound carries its elements' errors in proportion.", "The states at the Fermi level are averaged over about 0.1 eV.", "A label such as Sn1 counts that element's sites, in the structure's order.", "Our list of phases has no other structure of this formula, so none was compared.", "r²SCAN can give a metal moments that are too large, or that the real one lacks, and can choose the wrong order.", "r²SCAN's large moments on Mn made several metals' volumes over 5% too large in our tests."], "caution": "Some of these results are doubtful; see the notes after them.", "values": {"formation_energy_eV_per_atom": -0.416, "energy_above_hull_meV_per_atom": 239, "cohesive_energy_eV_per_atom": 3.58, "band_gap_eV": 0.0, "states_at_fermi_level_per_eV_per_atom": 0.45, "unenhanced_sommerfeld_coefficient_mJ_per_K2_per_mol_of_atoms": 1.05, "density_g_per_cm3": 5.7, "volume_Å3_per_atom": 19.4, "magnetic_order": "ferromagnetic", "kind_of_order_is_decided_in_this_method": false, "net_moment_μB_per_formula_unit": 10.17, "formation_energy_with_spin_orbit_eV_per_atom": -0.414, "band_gap_with_spin_orbit_eV": 0.0, "states_at_fermi_level_with_spin_orbit_per_eV_per_atom": 0.41, "dimensions_of_bonding": 3, "is_polar": false, "nearest_neighbours_Å": {"Mn–S": 2.3, "Mn–Sn": 2.82, "Sn–S": 2.94}, "neighbours": {"Mn": "2 S at 2.30 Å (180° apart), 4 Sn (2 at 2.82 and 2 at 2.96 Å) and 4 Mn at 2.96 Å", "Sn1": "6 Mn at 2.82 Å", "Sn2": "2 S at 2.94 Å and 6 Mn at 2.96 Å", "S": "3 Mn at 2.30 Å and 1 Sn at 2.94 Å"}, "lowest_mixture_of_other_formulas": [{"formula": "MnS", "space_group": "F-43m", "share_of_atoms": 0.571, "formation_energy_eV_per_atom": -1.12, "structure_is_from": "the Materials Project"}, {"formula": "Mn3Sn2", "space_group": "Pnma", "share_of_atoms": 0.238, "formation_energy_eV_per_atom": -0.062, "structure_is_from": "the Materials Project"}, {"formula": "Sn", "share_of_atoms": 0.191}], "energy_above_that_mixture_meV_per_atom": 239}, "structure": {"cell": {"a": 5.918, "c": 13.433}, "sites": [["Mn", "9d", 0.5, 0, 0.5], ["Sn", "3a", 0, 0, 0], ["Sn", "3b", 0, 0, 0.5], ["S", "6c", 0, 0, 0.2814]], "relaxed_in": "r²SCAN", "before_relaxation": {"source": "a calculated one from the Alexandria database", "space_group": "R-3m", "cell": {"a": 5.414, "c": 13.696}, "sites": [["Mn", "9d", 0.5, 0, 0.5], ["Sn", "3a", 0, 0, 0], ["Sn", "3b", 0, 0, 0.5], ["S", "6c", 0, 0, 0.2826]]}}, "notes_on_the_results": {"notes": ["The formation energy is relative to antiferromagnetic δ-Mn (lower in r²SCAN than its usual form), grey Sn and orthorhombic S₈.", "The MnS in the mixture lies 45 meV per atom below its usual form, which is in space group Fm-3m (COD 9008675).", "The relaxed crystal is itself among the listed phases, one built by analogy with a form of Co₃Sn₂S₂.", "The magnetic order is undecided, since the lowest states are too close to rank with confidence."]}, "run_times": {"relaxation_and_ground_state": ["The learned potential PET-OMat, first guess at the structure, which DFT may not use (7 atoms): 9 s on 4 vCPUs (AMD EPYC).", "r²SCAN single point, 11 runs (spin-polarised): from 10 s (7 atoms, 7×7×7 k-mesh, light settings) to 44 s (7 atoms, 9×9×9 k-mesh) on 4 vCPUs (Intel Xeon), summing to 3.5 min.", "r²SCAN single point, 10 runs (spin-polarised): from 5 s (7 atoms, 7×7×7 k-mesh, light settings) to 14 s (14 atoms, 200 k-points, light settings) on 16 vCPUs, summing to 84 s.", "r²SCAN relaxation, 4 runs (7 atoms, spin-polarised): from 5 s (7×7×7 k-mesh, 2 steps) to 12 s (7×7×7 k-mesh, 7 steps) on 16 vCPUs (AMD EPYC), summing to 38 s.", "r²SCAN single point with band energies (7 atoms, 9×9×9 k-mesh, bands at 189 k-points, spin-polarised): 12 s on 16 vCPUs (AMD EPYC).", "r²SCAN single point with density of states (7 atoms, 5×5×5 k-mesh, 10×10×10 k-mesh for the density of states, spin-polarised): 6 s on 16 vCPUs (AMD EPYC).", "r²SCAN+SOC single point with density of states (7 atoms, 5×5×5 k-mesh, 10×10×10 k-mesh for the density of states): 12 s on 16 vCPUs (AMD EPYC).", "Together these used 55 vCPU-minutes."]}}